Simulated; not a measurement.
{"formula": "EuIrGe3", "space_group": "I4mm", "property": "relaxed structure and ground state", "method": {"name": "HSEsol", "program": "dft", "in_general": "The crystal is relaxed with density functional theory in a plane-wave PAW code, using HSEsol, a hybrid of PBEsol with a quarter of exact exchange at short range, with spin. DFT starts from a learned potential's guess (PET-MAD or PET-OMat) where that lies near the starting structure, and from the starting structure too where the guess goes far. A few collinear magnetic orders are tried wherever a moment survives, and the relaxation keeps the starting symmetry unless such an order lowers it. All this is at 0 K, for perfectly ordered crystals, without zero-point energy, spin–orbit coupling, a Hubbard U or long-range dispersion forces. Here r²SCAN relaxes each crystal first and searches its magnetic orders. HSEsol then relaxes it again on a coarser k-mesh, and its energy is corrected to the usual mesh by the change that r²SCAN shows between the two. In HSE06, where we tested it, that leaves an error of about 2 meV per atom in an insulator, and up to 20 in a metal. Where both functionals give a crystal no moments and a gap of over 0.15 eV, and r²SCAN shows that the coarser mesh displaces its structure, that is corrected in the same way.", "caveats": ["HSEsol keeps HSE06's screening length, which HSE06's authors chose partly by its agreement with 13 solids' measured band gaps."]}, "notes": ["Eu's 4f electrons are in the valence. Functionals often place such levels poorly, and we haven't tested HSEsol on them.", "HSEsol began from r²SCAN's result, and ran on a coarser k-mesh. Its energy is corrected to the usual mesh by the change that r²SCAN shows between the two, which in a metal leaves it uncertain by 5 to 20 meV per atom."], "structure": {"cell": {"a": 4.401, "c": 9.948}, "sites": [["Eu", "2a", 0, 0, 0], ["Ir", "2a", 0, 0, 0.3475], ["Ge", "2a", 0, 0, 0.5851], ["Ge", "4b", 0, 0.5, 0.244]], "relaxed_in": "HSEsol", "starting_structure": "a calculated one from the Materials Project", "before_relaxation": {"space_group": "I4mm", "cell": {"a": 4.472, "c": 10.135}, "sites": [["Eu", "2a", 0, 0, 0], ["Ir", "2a", 0, 0, 0.3474], ["Ge", "2a", 0, 0, 0.584], ["Ge", "4b", 0, 0.5, 0.2447]]}}, "values": {"volume_Å3_per_atom": 19.27, "density_g_per_cm3": 9.69, "formation_energy_eV_per_atom": -0.656, "band_gap_eV": 0.0, "magnetic_order": "antiferromagnetic", "net_spin_moment_μB_per_formula_unit": 0.0, "largest_atomic_spin_moment_μB": 6.88}, "notes_on_the_results": {"notes": ["Relaxed EuIrGe₃: space group I4mm, 5 atoms in the primitive cell, 19.27 Å³ per atom, 9.69 g/cm³", "Neighbours: Eu has 12 Ge (4 at 3.23, 4 at 3.28 and 4 at 3.37 Å) and 5 Ir at 3.46 Å. Ir has 5 Ge (1 at 2.36 and 4 at 2.43 Å) and 5 Eu at 3.46 Å. Ge1 has 1 Ir at 2.36 Å, 4 Ge at 2.71 Å and 4 Eu at 3.23 Å. Ge2 has 2 Ir at 2.43 Å (130° apart), 2 Ge at 2.71 Å and 4 Eu (2 at 3.28 and 2 at 3.37 Å) [4 more Ge at 3.11 Å].", "Formation energy: −0.656 eV per atom, from distorted bcc Eu (space group Cmme, antiferromagnetic in the lowest state that our search found in HSEsol), fcc Ir (space group Fm-3m) and Ge (space group Fd-3m).", "Magnetism: undecided, since HSEsol can't rank its best parallel and opposed orders. The results here are for the one that is antiferromagnetic, with no net moment. Spins are opposed in half of the Eu–Eu pairs at 4.40 Å and in half at 5.87 Å. The spins form alternating (101) layers, 4.0 Å apart. The moments within atomic spheres, whose radii are about 0.4 of each atom's shortest bond and so grow with it, are Eu ±6.88 μB. r²SCAN searched the magnetic orders from four collinear starts, and its best with opposed spins was then relaxed in HSEsol too. In HSEsol that lies 0.5 meV per Eu above parallel spins, give or take 100 on these k-meshes, which is too little to rank them. The order that can't be ranked against this one has a net moment. In r²SCAN itself, the best order with opposed spins lies 8.2 meV per Eu below parallel spins.", "r²SCAN had relaxed the crystal to 19.70 Å³ per atom.", "Band gap (HSEsol): none, so it is a metal."]}, "run_times": {"this_calculation": ["r²SCAN single point, 12 runs (spin-polarised): from 8 s (5 atoms, 5×5×5 k-mesh) to 43 s (10 atoms, 216 k-points, light settings) on 4 vCPUs, summing to 4.2 min.", "r²SCAN single point, 3 runs (10 atoms, spin-polarised): from 31 s (450 k-points) to 35 s (256 k-points, light settings) on 16 vCPUs, summing to 98 s.", "r²SCAN relaxation (5 atoms, 400 k-points, spin-polarised, 6 steps): 29 s on 4 vCPUs (AMD EPYC).", "HSEsol single point, 4 runs (spin-polarised): from 44 s (5 atoms, 128 k-points) to 6.2 min (10 atoms, 64 k-points) on 16 vCPUs, summing to 13 min.", "PBEsol+U single point, 4 runs (spin-polarised): from 5 s to 8 s (both of those: 10 atoms, 16 k-points) on 4 vCPUs (Intel Xeon), summing to 24 s.", "PBEsol+U search for the lowest filling of the orbitals, 2 runs (spin-polarised, light settings): 10 s (5 atoms, 32 k-points) and 29 s (10 atoms, 16 k-points) on 4 vCPUs (Intel Xeon).", "HSEsol relaxation, 2 runs (spin-polarised, 4 steps): 3.0 min (5 atoms, 128 k-points) and 13 min (10 atoms, 64 k-points) on 16 vCPUs (AMD EPYC).", "Together these used 8.5 vCPU-hours."]}}